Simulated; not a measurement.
{"formula": "Na2CaP4O12", "space_group": "P4/nbm", "property": "infrared spectrum", "method": {"name": "r²SCAN, from the harmonic vibrations at Γ and the Born charges", "program": "dft", "known_error": "In our tests of r²SCAN on 200 measured infrared and Raman lines of 41 crystals, half of the frequencies were within 1.6% and nine in ten within 7%, soft ones worst, but no intensity was compared with a measurement."}, "notes": ["By symmetry, the optical modes are 6A1g + 5B1g + 7B2g + 13Eg, seen in Raman spectra alone; 9A2u + 15Eu, seen in infrared spectra alone; and 6A1u + 7A2g + 8B1u + 7B2u, seen in neither.", "Only a few kinds of bond are examined in naming a mode's motion, so it may also stretch others.", "The lines are at their harmonic, transverse frequencies. Stability away from Γ wasn't calculated. Intensities are areas, averaged over directions and for a mole of the formula as it's written. A relative one has the largest as 100, and is null where symmetry forbids the line. Brackets give the direction of the field that is absorbed. Only the main shares of the kinetic energy are given.", "The remaining notes are on the crystal's structure and ground state.", "The gap in r²SCAN is typically 20 to 30% too narrow, by our tests."], "values": {"infrared_active_lines": 24, "strongest_line_cm-1": 958, "its_intensity_km_per_mol": 4097, "total_intensity_km_per_mol": 11923, "highest_polar_longitudinal_frequency_cm-1": 1354, "lines": [{"frequency_cm-1": 50, "symmetry": "A2g", "relative_intensity": null, "raman_active": false, "kinetic_energy": "O 71%, P 21%"}, {"frequency_cm-1": 85, "symmetry": "Eu (⊥ c)", "relative_intensity": 0, "raman_active": false, "kinetic_energy": "Na 68%, O 20%"}, {"frequency_cm-1": 89, "symmetry": "A2u (∥ c)", "relative_intensity": 0, "raman_active": false, "kinetic_energy": "Na 93%"}, {"frequency_cm-1": 114, "symmetry": "B1u", "relative_intensity": null, "raman_active": false, "kinetic_energy": "Na 98%"}, {"frequency_cm-1": 119, "symmetry": "Eu (⊥ c)", "relative_intensity": 3, "raman_active": false, "kinetic_energy": "O 48%, Na 37%", "motion": "turns P₄O₁₂ groups"}, {"frequency_cm-1": 120, "symmetry": "B2g", "relative_intensity": null, "raman_active": true, "kinetic_energy": "O 64%, P 36%", "motion": "shifts P₄O₁₂ groups"}, {"frequency_cm-1": 126, "symmetry": "Eg", "relative_intensity": null, "raman_active": true, "kinetic_energy": "O 57%, P 38%", "motion": "shifts P₄O₁₂ groups"}, {"frequency_cm-1": 129, "symmetry": "B2u", "relative_intensity": null, "raman_active": false, "kinetic_energy": "O 58%, Na 29%"}, {"frequency_cm-1": 147, "symmetry": "Eg", "relative_intensity": null, "raman_active": true, "kinetic_energy": "O 68%, P 24%", "motion": "turns P₄O₁₂ groups"}, {"frequency_cm-1": 150, "symmetry": "B2u", "relative_intensity": null, "raman_active": false, "kinetic_energy": "O 63%, P 35%", "motion": "turns P₄O₁₂ groups"}, {"frequency_cm-1": 158, "symmetry": "A2u (∥ c)", "relative_intensity": 0, "raman_active": false, "kinetic_energy": "O 91%", "motion": "bends P₄O₁₂ groups"}, {"frequency_cm-1": 159, "symmetry": "A2g", "relative_intensity": null, "raman_active": false, "kinetic_energy": "Ca 66%, O 20%"}, {"frequency_cm-1": 164, "symmetry": "B2g", "relative_intensity": null, "raman_active": true, "kinetic_energy": "O 97%", "motion": "bends P₄O₁₂ groups"}, {"frequency_cm-1": 172, "symmetry": "A2u (∥ c)", "relative_intensity": 3, "raman_active": false, "kinetic_energy": "Ca 70%, Na 19%"}, {"frequency_cm-1": 181, "symmetry": "B1g", "relative_intensity": null, "raman_active": true, "kinetic_energy": "O 65%, P 35%", "motion": "bends P₄O₁₂ groups"}, {"frequency_cm-1": 193, "symmetry": "Eu (⊥ c)", "relative_intensity": 9, "raman_active": false, "kinetic_energy": "Ca 41%, Na 37%"}, {"frequency_cm-1": 195, "symmetry": "Eu (⊥ c)", "relative_intensity": 0, "raman_active": false, "kinetic_energy": "O 71%, Na 25%", "motion": "bends P₄O₁₂ groups"}, {"frequency_cm-1": 203, "symmetry": "A2g", "relative_intensity": null, "raman_active": false, "kinetic_energy": "O 61%, Ca 24%"}, {"frequency_cm-1": 205, "symmetry": "Eg", "relative_intensity": null, "raman_active": true, "kinetic_energy": "Ca 57%, O 35%"}, {"frequency_cm-1": 206, "symmetry": "A1u", "relative_intensity": null, "raman_active": false, "kinetic_energy": "O 40%, Na 34%, P 26%", "motion": "bends P₄O₁₂ groups"}, {"frequency_cm-1": 211, "symmetry": "B1u", "relative_intensity": null, "raman_active": false, "kinetic_energy": "O 75%, Na 16%", "motion": "bends P₄O₁₂ groups"}, {"frequency_cm-1": 212, "symmetry": "A2u (∥ c)", "relative_intensity": 6, "raman_active": false, "kinetic_energy": "O 50%, Na 27%, Ca 17%"}, {"frequency_cm-1": 216, "symmetry": "B2g", "relative_intensity": null, "raman_active": true, "kinetic_energy": "O 95%", "motion": "bends P₄O₁₂ groups"}, {"frequency_cm-1": 224, "symmetry": "A1u", "relative_intensity": null, "raman_active": false, "kinetic_energy": "Na 52%, O 33%"}, {"frequency_cm-1": 234, "symmetry": "Eg", "relative_intensity": null, "raman_active": true, "kinetic_energy": "O 71%, Ca 24%", "motion": "bends P₄O₁₂ groups"}, {"frequency_cm-1": 239, "symmetry": "A1g", "relative_intensity": null, "raman_active": true, "kinetic_energy": "O 90%", "motion": "bends P₄O₁₂ groups"}, {"frequency_cm-1": 249, "symmetry": "B1u", "relative_intensity": null, "raman_active": false, "kinetic_energy": "Na 81%"}, {"frequency_cm-1": 259, "symmetry": "Eu (⊥ c)", "relative_intensity": 10, "raman_active": false, "kinetic_energy": "Na 49%, Ca 41%"}, {"frequency_cm-1": 268, "symmetry": "A2u (∥ c)", "relative_intensity": 3, "raman_active": false, "kinetic_energy": "O 74%, Na 25%", "motion": "bends P₄O₁₂ groups"}, {"frequency_cm-1": 271, "symmetry": "Eu (⊥ c)", "relative_intensity": 0, "raman_active": false, "kinetic_energy": "Na 57%, O 40%"}, {"frequency_cm-1": 272, "symmetry": "B2u", "relative_intensity": null, "raman_active": false, "kinetic_energy": "Na 69%, O 24%"}, {"frequency_cm-1": 312, "symmetry": "Eg", "relative_intensity": null, "raman_active": true, "kinetic_energy": "O 95%", "motion": "bends P₄O₁₂ groups"}, {"frequency_cm-1": 331, "symmetry": "B1g", "relative_intensity": null, "raman_active": true, "kinetic_energy": "O 99%", "motion": "bends P₄O₁₂ groups"}, {"frequency_cm-1": 340, "symmetry": "A2u (∥ c)", "relative_intensity": 0, "raman_active": false, "kinetic_energy": "O 63%, Na 20%, P 16%", "motion": "bends P₄O₁₂ groups"}, {"frequency_cm-1": 342, "symmetry": "Eu (⊥ c)", "relative_intensity": 1, "raman_active": false, "kinetic_energy": "O 90%", "motion": "bends P₄O₁₂ groups"}, {"frequency_cm-1": 346, "symmetry": "B1u", "relative_intensity": null, "raman_active": false, "kinetic_energy": "O 88%", "motion": "bends P₄O₁₂ groups"}, {"frequency_cm-1": 350, "symmetry": "A1g", "relative_intensity": null, "raman_active": true, "kinetic_energy": "O 84%, P 16%", "motion": "bends P₄O₁₂ groups"}, {"frequency_cm-1": 350, "symmetry": "A1u", "relative_intensity": null, "raman_active": false, "kinetic_energy": "O 84%", "motion": "bends P₄O₁₂ groups"}, {"frequency_cm-1": 359, "symmetry": "Eu (⊥ c)", "relative_intensity": 5, "raman_active": false, "kinetic_energy": "O 86%", "motion": "bends P₄O₁₂ groups"}, {"frequency_cm-1": 361, "symmetry": "Eg", "relative_intensity": null, "raman_active": true, "kinetic_energy": "O 83%, P 17%", "motion": "bends P₄O₁₂ groups"}, {"frequency_cm-1": 367, "symmetry": "B2g", "relative_intensity": null, "raman_active": true, "kinetic_energy": "O 80%, P 20%", "motion": "bends P₄O₁₂ groups"}, {"frequency_cm-1": 373, "symmetry": "Eg", "relative_intensity": null, "raman_active": true, "kinetic_energy": "O 88%", "motion": "bends P₄O₁₂ groups"}, {"frequency_cm-1": 392, "symmetry": "Eu (⊥ c)", "relative_intensity": 0, "raman_active": false, "kinetic_energy": "O 76%, P 19%", "motion": "bends P₄O₁₂ groups"}, {"frequency_cm-1": 406, "symmetry": "B2u", "relative_intensity": null, "raman_active": false, "kinetic_energy": "O 61%, P 38%", "motion": "bends P₄O₁₂ groups"}, {"frequency_cm-1": 417, "symmetry": "A2g", "relative_intensity": null, "raman_active": false, "kinetic_energy": "O 66%, P 32%", "motion": "bends P₄O₁₂ groups"}, {"frequency_cm-1": 438, "symmetry": "A2g", "relative_intensity": null, "raman_active": false, "kinetic_energy": "P 62%, O 38%", "motion": "bends P₄O₁₂ groups"}, {"frequency_cm-1": 451, "symmetry": "B1u", "relative_intensity": null, "raman_active": false, "kinetic_energy": "O 97%", "motion": "bends P₄O₁₂ groups"}, {"frequency_cm-1": 463, "symmetry": "B1g", "relative_intensity": null, "raman_active": true, "kinetic_energy": "O 66%, P 34%", "motion": "bends P₄O₁₂ groups"}, {"frequency_cm-1": 465, "symmetry": "B2u", "relative_intensity": null, "raman_active": false, "kinetic_energy": "P 52%, O 48%", "motion": "bends P₄O₁₂ groups"}, {"frequency_cm-1": 471, "symmetry": "A1g", "relative_intensity": null, "raman_active": true, "kinetic_energy": "O 100%", "motion": "bends P₄O₁₂ groups"}, {"frequency_cm-1": 497, "symmetry": "Eu (⊥ c)", "relative_intensity": 47, "raman_active": false, "kinetic_energy": "O 65%, P 34%", "motion": "bends P₄O₁₂ groups"}, {"frequency_cm-1": 537, "symmetry": "Eg", "relative_intensity": null, "raman_active": true, "kinetic_energy": "O 65%, P 34%", "motion": "bends P₄O₁₂ groups"}, {"frequency_cm-1": 540, "symmetry": "A1u", "relative_intensity": null, "raman_active": false, "kinetic_energy": "O 79%, P 18%", "motion": "bends P₄O₁₂ groups"}, {"frequency_cm-1": 558, "symmetry": "A1g", "relative_intensity": null, "raman_active": true, "kinetic_energy": "O 100%", "motion": "bends P₄O₁₂ groups"}, {"frequency_cm-1": 560, "symmetry": "B1u", "relative_intensity": null, "raman_active": false, "kinetic_energy": "O 100%", "motion": "bends P₄O₁₂ groups"}, {"frequency_cm-1": 563, "symmetry": "Eu (⊥ c)", "relative_intensity": 0, "raman_active": false, "kinetic_energy": "O 77%, P 23%", "motion": "bends P₄O₁₂ groups"}, {"frequency_cm-1": 564, "symmetry": "Eg", "relative_intensity": null, "raman_active": true, "kinetic_energy": "O 84%, P 16%", "motion": "bends P₄O₁₂ groups"}, {"frequency_cm-1": 590, "symmetry": "A2u (∥ c)", "relative_intensity": 0, "raman_active": false, "kinetic_energy": "O 73%, P 27%", "motion": "bends P₄O₁₂ groups"}, {"frequency_cm-1": 605, "symmetry": "B2g", "relative_intensity": null, "raman_active": true, "kinetic_energy": "O 81%, P 19%", "motion": "bends P₄O₁₂ groups"}, {"frequency_cm-1": 651, "symmetry": "B1u", "relative_intensity": null, "raman_active": false, "kinetic_energy": "O 54%, P 46%", "motion": "stretches P–O symmetrically"}, {"frequency_cm-1": 661, "symmetry": "A1g", "relative_intensity": null, "raman_active": true, "kinetic_energy": "O 55%, P 45%", "motion": "stretches P–O symmetrically"}, {"frequency_cm-1": 692, "symmetry": "Eu (⊥ c)", "relative_intensity": 8, "raman_active": false, "kinetic_energy": "P 56%, O 43%", "motion": "stretches P–O"}, {"frequency_cm-1": 703, "symmetry": "Eg", "relative_intensity": null, "raman_active": true, "kinetic_energy": "P 56%, O 44%", "motion": "stretches P–O"}, {"frequency_cm-1": 773, "symmetry": "A2u (∥ c)", "relative_intensity": 6, "raman_active": false, "kinetic_energy": "P 65%, O 34%", "motion": "stretches P–O"}, {"frequency_cm-1": 785, "symmetry": "B2g", "relative_intensity": null, "raman_active": true, "kinetic_energy": "P 69%, O 31%", "motion": "stretches P–O"}, {"frequency_cm-1": 857, "symmetry": "A2g", "relative_intensity": null, "raman_active": false, "kinetic_energy": "O 90%", "motion": "stretches P–O antisymmetrically"}, {"frequency_cm-1": 857, "symmetry": "B2u", "relative_intensity": null, "raman_active": false, "kinetic_energy": "O 89%", "motion": "stretches P–O antisymmetrically"}, {"frequency_cm-1": 958, "symmetry": "Eu (⊥ c)", "relative_intensity": 100, "raman_active": false, "kinetic_energy": "O 83%, P 16%", "motion": "stretches P–O"}, {"frequency_cm-1": 977, "symmetry": "B1g", "relative_intensity": null, "raman_active": true, "kinetic_energy": "O 85%", "motion": "stretches P–O"}, {"frequency_cm-1": 983, "symmetry": "Eg", "relative_intensity": null, "raman_active": true, "kinetic_energy": "O 78%, P 21%", "motion": "stretches P–O"}, {"frequency_cm-1": 1020, "symmetry": "A1u", "relative_intensity": null, "raman_active": false, "kinetic_energy": "O 97%", "motion": "stretches P–O"}, {"frequency_cm-1": 1078, "symmetry": "B1g", "relative_intensity": null, "raman_active": true, "kinetic_energy": "O 85%", "motion": "stretches P–O symmetrically"}, {"frequency_cm-1": 1114, "symmetry": "Eg", "relative_intensity": null, "raman_active": true, "kinetic_energy": "O 79%, P 21%", "motion": "stretches P–O symmetrically"}, {"frequency_cm-1": 1120, "symmetry": "Eu (⊥ c)", "relative_intensity": 25, "raman_active": false, "kinetic_energy": "O 77%, P 23%", "motion": "stretches P–O symmetrically"}, {"frequency_cm-1": 1147, "symmetry": "A1u", "relative_intensity": null, "raman_active": false, "kinetic_energy": "O 68%, P 32%", "motion": "stretches P–O"}, {"frequency_cm-1": 1173, "symmetry": "B1u", "relative_intensity": null, "raman_active": false, "kinetic_energy": "O 70%, P 30%", "motion": "stretches P–O symmetrically"}, {"frequency_cm-1": 1173, "symmetry": "A1g", "relative_intensity": null, "raman_active": true, "kinetic_energy": "O 70%, P 30%", "motion": "stretches P–O symmetrically"}, {"frequency_cm-1": 1248, "symmetry": "B2u", "relative_intensity": null, "raman_active": false, "kinetic_energy": "O 55%, P 45%", "motion": "stretches P–O antisymmetrically"}, {"frequency_cm-1": 1259, "symmetry": "A2g", "relative_intensity": null, "raman_active": false, "kinetic_energy": "O 55%, P 45%", "motion": "stretches P–O antisymmetrically"}, {"frequency_cm-1": 1262, "symmetry": "Eu (⊥ c)", "relative_intensity": 10, "raman_active": false, "kinetic_energy": "O 54%, P 46%", "motion": "stretches P–O antisymmetrically"}, {"frequency_cm-1": 1269, "symmetry": "B2g", "relative_intensity": null, "raman_active": true, "kinetic_energy": "O 53%, P 47%", "motion": "stretches P–O antisymmetrically"}, {"frequency_cm-1": 1272, "symmetry": "Eg", "relative_intensity": null, "raman_active": true, "kinetic_energy": "O 54%, P 46%", "motion": "stretches P–O antisymmetrically"}, {"frequency_cm-1": 1277, "symmetry": "A2u (∥ c)", "relative_intensity": 52, "raman_active": false, "kinetic_energy": "O 53%, P 47%", "motion": "stretches P–O antisymmetrically"}]}, "structure": {"origin_choice": 2, "cell": {"a": 9.645, "c": 4.95}, "sites": [["Na", "4e", 0, 0, 0], ["Ca", "2a", 0.25, 0.25, 0], ["P", "8l", 0.5319, 0.25, 0.5], ["O", "8m", 0.1369, 0.8631, 0.3712], ["O", "16n", 0.0436, 0.1889, 0.2672]], "relaxed_in": "r²SCAN", "starting_structure": "a measured one from the Crystallography Open Database"}, "ground_state": {"method": "r²SCAN", "program": "dft", "energy_above_hull_meV_per_atom": 0, "magnetic_order": "none"}, "notes_on_the_results": {"notes": ["The Born charges, as means over directions and each element's atoms, are 1.13 for Na, 2.67 for Ca, 3.46 for P and −1.56 for O. A line's dipole needn't follow from the mean Born charges, since their principal values run from −3.12 to −0.97 for O."]}, "run_times": {"this_property": ["r²SCAN DFPT Γ-point phonons, permittivity and Born charges with their ground state (38 atoms, 24 k-points, further k-points of its own for the field's response): 68 s on 16 vCPUs (AMD EPYC)."]}}